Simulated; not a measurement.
{"title": "A matched pair for the selective deposition of Ru: Ru(acac)₂(CO)₂, with no inhibitor, on TiSi₂(001) and on SiO₂", "precursor": "Ru(acac)₂(CO)₂ [bis(acetylacetonato)dicarbonylruthenium]", "co-reactant": "H₂ [hydrogen]", "series": ["Selective deposition: Ru(acac)₂(CO)₂ [bis(acetylacetonato)dicarbonylruthenium], with no inhibitor, on two surfaces. The first is each member in turn, and the second is amorphous SiO₂ with 4.1 OH per nm²", "Selective deposition: each precursor, with no inhibitor, on two surfaces. The first is bare C54-TiSi₂(001), and the second is amorphous SiO₂ with 4.1 OH per nm²"], "method": "Plane-wave PAW DFT, on periodic slabs. Learned potentials quenched any glass and proposed the poses and paths, and r²SCAN+rVV10 refined the lowest, so it gives the structures, bond lengths and charges. The other functionals' energies are single points on those structures, with hybrids only where the slab has a gap. A lower pose or path may exist, and only a few sorts of first reaction were searched.", "known_errors": "Such calculations failed our test of whether they predict a measured selectivity. A kinetic rule, which we fixed beforehand, turned their energies into a call of growth on one surface, on the other, or with no selectivity. It was right for 22 of 50 published cases (44%), where always saying “no selectivity” is right for 25. Of the 25 selective cases it got 6 and had 3 backwards, and it called 9 of the other 25 selective. Where all the functionals agreed it was right for 19 of 38. On 24 further cases it got 11, as does that same guess. This tests the slabs, the energies and that rule together, and says nothing of any one energy's accuracy. The simpler comparisons of rates that are given here weren't tested themselves, and neither they nor the methods' agreement should be read as a forecast of whether or where a film grows. Each surface is one small, ideal patch, which is taken to stay as it is. A rate is that of the most reactive site that was found, however scarce, so a face with few such sites can seem as reactive as one with many. Steps, grain boundaries, dirt, later reactions, the precursor's decomposition in the gas and the growth of nuclei are left out, so a ratio of first steps' rates isn't a film's selectivity. This method's transition states missed our check against measurements: r²SCAN+rVV10 put 18 of 19, mostly of small molecules on silicon and metals, lower against the gas than experiments do, and was off by 0.38 eV on average (76% of their mean size, or 3.7 decades in a rate at 250 °C), and rev-vdW-DF2 by 0.30 eV (59%). A second check judged r²SCAN+rVV10's mean errors by pass marks that we fixed beforehand. Its measurements are mostly of small molecules, and its desorptions mostly of weakly bound ones, near 200 K. The 55 free-energy barriers to desorption from metals were 22% off, mostly too high, which passes, but is no better than guessing one value for all (rev-vdW-DF2 was 30% off, mostly too low, and misses). Without Au and Ag r²SCAN+rVV10's error is 32%, which would miss. The 31 on bare oxides and graphite were 18% off, which passes (rev-vdW-DF2 was 29% off, and misses). The 20 prefactors of desorption were 1.5 decades off, mostly too high, which only just passes, but is no better than guessing one value for all. The 16 free-energy barriers to a first reaction on metals were 26% off, mostly too low, which misses (rev-vdW-DF2 was 26% off, mostly too low, and misses). The 14 free-energy barriers to a layer's decomposition on metals were 51% off, mostly too high, which misses, and is no better than guessing one value for all (rev-vdW-DF2 was 50% off, and misses). The worst was four times too high, in a perfect layer that left its fragments no free site, and 3 more layers gave no value. The 10 chances that a precursor reacts at a collision were 4.2 decades off, too high in 8, which misses, and is no better than guessing one value for all (rev-vdW-DF2 was 4.0 decades off, too high in 8, and misses). About half of those references are our estimates from the dose that saturates a face, whereas the calculation is for its best site. The 12 chances that H₂ or CH₄ reacts at a collision with a metal were 1.6 decades off, too high in 12, which passes (rev-vdW-DF2 was 1.0 decades off, too high in 10, and passes). The 43 full layers' densities were 27% off, which misses. On metals the outcome was right for 42 of 43 molecules that react on heating, and 18 of 27 that leave whole, which misses. Another 5 of its slowest cases hadn't ended. No rate was checked for a precursor of Mo, Ru or Hf, on a native oxide, or for any precursor on a layer. The TiSi₂(001) slab isn't in its lowest form. The values here count from the slab as it was prepared, unless they say otherwise. We didn't test whether a state has taken a lower form. The SiO₂ slab isn't in its lowest form. The values here count from the slab as it was prepared, unless they say otherwise.", "definitions": "Energies are electronic ones, in eV, with no zero-point term. A binding energy, a top and a reaction energy count from the surface and the molecule apart, and are negative where they lie lower. A reaction's top is its highest saddle, or what stands in for one, and its products may lie higher still. Its barrier is that top above the whole molecule's bound state, as it's given. No barrier was searched between that state and the gas or a path's start, so the desorption barrier is taken as the binding's size. A reaction's values are those of the site where its path was followed, and its product may lie lower at another. A table of the fastest reaction's rates takes each method's own fastest at each temperature. A star marks what is bound to the surface, and ·H a molecule or ligand that has taken up a hydrogen.", "rates": {"about": "Rates are by transition-state theory, from each named method's energies on r²SCAN+rVV10's structures, with a value for each temperature. The spread is the range of the methods' logarithms. rev-vdW-DF2 and optB88-vdW are close kin, so their agreement shows little. Gases are ideal, with their translation, rigid rotation, symmetry number and spin. Calculated vibrations are r²SCAN+rVV10's harmonic ones, of the whole molecule and of the surface's light atoms that it engages. A small imaginary one counts as real, and any under 50 cm⁻¹ is raised to that. Estimated vibrations come from a rule of ours, which turns a gas's rigid motions into soft vibrations and is fitted to calculated ones, so their prefactors are only typical ones. On 919 calculated states, most of them outside that fit, it misses the free energy's thermal part by 12% on average (about 13-fold in a rate at 280 °C), and by far more with bulky ligands, so it's shifted to match a like calculated state where there is one. Every site is taken to cover 0.2 nm², to match the calculated one, to ignore its neighbours and to trap each molecule that strikes it while it's empty. Desorption follows from that by detailed balance. “At once” marks a constant over kT/h, about 10¹³ s⁻¹, where this theory fails and no spread is given. A reaction's rate is how fast an unreacted site is converted for good, if that were its only reaction. A product can fall back until its by-product leaves, or until a further step uses it up, which is assumed to take a second. Only the time that a site spends unreacted is counted, so a rate can exceed that step's. An H atom that splits off an arriving molecule on a metal is assumed not to return. The rate includes the wait for a molecule, so it can't exceed the collisions, and methods that all reach that limit may still differ on the barrier. Tunnelling, other conformers and a weakly bound molecule's free gliding are left out, so the spread isn't the whole error. These are single steps on an ideal face, and not rates of growth.", "celsius": [150, 250, 350], "pressures_Pa": {"precursor": 10, "co-reactant": 100}}, "surfaces": {"TiSi₂(001)": {"is": "bare C54-TiSi₂(001)", "note": "This four-layer slab takes a slight (2×1) distortion, which is calculated and not a measured one.", "work_function_eV": {"r²SCAN+rVV10": 3.84}}, "SiO₂": {"is": "amorphous SiO₂ with 4.1 OH per nm²", "note": "This is one patch of 1.5 nm² of one glass, whose sites differ from each other and from other patches'. It has strained small rings, and hollows about 5 Å deep.", "slab's_band_edges_from_the_vacuum_eV": {"r²SCAN+rVV10": {"highest_filled": -8.15, "lowest_empty": -1.93}, "HSE06-D3(BJ)": {"highest_filled": -9.09, "lowest_empty": -1.75}}}}, "precursor_on_the_clean_surfaces": {"TiSi₂(001)": {"cell": "1.57 nm², 96 atoms before the gas, 3×3 k-points and 540 eV", "doubts": ["Some of these results are doubtful; see the notes after them."], "whole_molecule": {"held_by": "1 bond between its O and the face's Si, 3 bonds between its O and the face's Ti, 2 bonds between its C and the face's Si, 2 bonds between its Ru and the face's Si and 1 bond between its C and the face's Ti", "shortest_distances_Å": {"its O to the face's Si": 1.69, "its O to the face's Ti": 1.96, "its C to the face's Si": 1.95}, "its_most_stretched_bond": "Ru–O, by 92%", "bader_charge_of_the_bound_molecule_e": -3.2, "binding_energy_eV": {"r²SCAN+rVV10": -4.53, "rev-vdW-DF2": -4.26, "optB88-vdW": -4.37, "spread": "0.27 eV (6%)"}, "vibrations": "calculated", "desorption": {"log10_prefactor_per_second_at_250_C": 22.3, "log10_rate_constant_per_second": {"r²SCAN+rVV10": [-31.9, -21.5, -14.5], "rev-vdW-DF2": [-28.7, -18.9, -12.3], "optB88-vdW": [-30.0, -20.0, -13.2], "spread": [3.2, 2.6, 2.2]}}}, "fastest_reaction_by_r²SCAN+rVV10_at_250_C": {"equation": "Ru(acac)₂(CO)₂ → Ru(acac)(CO)₂* + acac*", "doubts": ["Some of these results are doubtful; see the notes after them."], "sort": "scission of its Ru–acac bond", "lengths_at_its_top_Å": {"Ru–O, parting": 3.33}, "bader_charge_of_the_gas's_atoms_at_its_end_e": -3.02, "reaction_energy_eV": {"r²SCAN+rVV10": -5.4, "rev-vdW-DF2": -5.19, "optB88-vdW": -5.28, "spread": "0.21 eV (4%)"}, "vibrations": "calculated", "log10_prefactor_per_second_at_250_C": 14.9, "notes_on_the_results": {"doubts": ["One of its bonds parts where no saddle was located, so its saddle is that of another stage.", "On its path the molecule comes near its periodic image, so the values include that contact.", "Its reaction energy is that of a lower form of the product, to which no way was calculated."]}}, "other_reactions": [{"equation": "Ru(acac)₂(CO)₂ → Ru(acac)₂(CO)* + CO*, with further changes of bonds", "r²SCAN+rVV10": {"reaction_energy_eV": -3.33}, "notes_on_the_results": {"doubts": ["At 250 °C its product mostly falls back.", "Bonds other than its own changed too, and the energies include that.", "A path with a saddle 0.52 eV lower was passed over, for its poorer product or its other stages."]}}, {"equation": "Ru(acac)₂(CO)₂ → C₁₂H₁₃O₆Ru* + H*, by C–H scission", "r²SCAN+rVV10": {"reaction_energy_eV": -2.73}, "notes_on_the_results": {"doubts": ["No path was found."]}}], "notes_on_the_results": {"doubts": ["The face has rearranged under the bound molecule, in that 1 of its Si–Si bonds parted. The binding includes that, and no barrier to it was searched for.", "The bound molecule has a bond far longer than in the gas (Ru–O, by 92%), so it's only loosely called whole. Its binding, and the barriers that count from it, are those of a molecule that has already opened or partly come apart."]}}, "SiO₂": {"cell": "1.45 nm², 101 atoms before the gas, 1×1 k-points and 540 eV", "doubts": ["Some of these results are doubtful; see the notes after them."], "whole_molecule": {"held_by": "2 hydrogen bonds between its O and the face's H", "shortest_distances_Å": {"its O to the face's H": 1.76}, "bader_charge_of_the_bound_molecule_e": 0.08, "binding_energy_eV": {"r²SCAN+rVV10": -1.33, "rev-vdW-DF2": -1.21, "optB88-vdW": -1.55, "HSE06-D3(BJ)": -1.38, "ωB97M-V": -1.39, "spread": "0.34 eV (26%)"}, "vibrations": "calculated", "desorption": {"log10_prefactor_per_second_at_250_C": 20.5, "log10_rate_constant_per_second": {"r²SCAN+rVV10": [5.7, 8.6, 10.5], "rev-vdW-DF2": [7.1, 9.7, 11.4], "optB88-vdW": [3.1, 6.4, 8.7], "HSE06-D3(BJ)": [5.1, 8.1, 10.0], "ωB97M-V": [5.0, 8.0, 10.0], "spread": [4.0, 3.3, 2.7]}}}, "fastest_reaction_by_r²SCAN+rVV10_at_250_C": {"equation": "O–H* + Ru(acac)₂(CO)₂ → O–Ru(acac)(CO)₂* + Hacac", "doubts": ["Its top is the highest structure on the lowest way through all that DFT's search calculated, and may be no true saddle.", "Its rate, and any one energy for its whole equation, let the by-product leave as the product takes its settled form, which has more bonds to the face. No barrier to that was searched for, so the rate is an upper limit.", "Some of these results are doubtful; see the notes after them."], "sort": "exchange of its acac with the face's O–H", "lengths_at_its_top_Å": {"O–H, parting": 1.04, "H–O, forming": 1.41, "Ru–O, forming": 2.68}, "reaction_energy_with_the_by_product_in_the_gas_eV": {"r²SCAN+rVV10": 0.19, "rev-vdW-DF2": 0.26, "optB88-vdW": 0.15, "HSE06-D3(BJ)": 0.15, "ωB97M-V": 0.14, "spread": "0.12 eV (63%)"}, "vibrations": "calculated", "log10_prefactor_per_second_at_250_C": 12.5, "notes_on_the_results": {"doubts": ["An approximate top stands in for its transition state, so its rate is rough.", "On its path the molecule comes near its periodic image, so the values include that contact."]}}, "other_reactions": [{"equation": "Ru(acac)₂(CO)₂ → Ru(acac)₂(CO)* + CO", "r²SCAN+rVV10": {"reaction_energy_with_the_by_product_in_the_gas_eV": 0.46}}], "notes_on_the_results": {"doubts": ["D3's coefficients for Ru switch near these structures, by a step of about 0.09 eV for each such atom, so HSE06-D3(BJ)'s values are less sure."]}}}, "co_reactant_on_the_clean_surface": {"TiSi₂(001)": {"cell": "1.57 nm², 96 atoms before the gas, 3×3 k-points and 510 eV", "whole_molecule": {"held_by": "no bond or hydrogen bond, going by distances", "shortest_distances_Å": {"its H to the face's Ti": 2.03}, "its_most_stretched_bond": "H–H, by 6%", "bader_charge_of_the_bound_molecule_e": -0.09, "binding_energy_eV": {"r²SCAN+rVV10": -0.43, "rev-vdW-DF2": -0.39, "optB88-vdW": -0.37, "spread": "0.06 eV (14%)"}, "vibrations": "calculated", "desorption": {"log10_prefactor_per_second_at_250_C": 14.7, "log10_rate_constant_per_second": {"r²SCAN+rVV10": [10.8, 11.5, 12.0], "rev-vdW-DF2": [11.2, 11.9, 12.3], "optB88-vdW": [11.5, 12.1, 12.5], "spread": [0.7, 0.6, 0.5]}}}, "fastest_reaction_by_r²SCAN+rVV10_at_250_C": {"equation": "H₂ → H* + H*", "doubts": ["Some of these results are doubtful; see the notes after them."], "sort": "scission of its H–H bond", "lengths_at_its_top_Å": {"H–H, parting": 1.29}, "bader_charge_of_the_gas's_atoms_at_its_end_e": -1.39, "barrier_eV": {"r²SCAN+rVV10": 0.38, "rev-vdW-DF2": 0.41, "optB88-vdW": 0.44, "spread": "0.06 eV (16%)"}, "top_eV": {"r²SCAN+rVV10": -0.05, "rev-vdW-DF2": 0.02, "optB88-vdW": 0.07, "spread": "0.12 eV"}, "reaction_energy_eV": {"r²SCAN+rVV10": -0.54, "rev-vdW-DF2": -0.45, "optB88-vdW": -0.41, "spread": "0.13 eV (24%)"}, "vibrations": "calculated", "log10_prefactor_per_second_at_250_C": 12.5, "notes_on_the_results": {"doubts": ["By r²SCAN+rVV10 at 250 °C its H could return within a second, so its rate holds only if that H is carried off."]}}, "log10_rate_of_the_fastest_reaction_per_site_per_second": {"r²SCAN+rVV10": [4.7, 4.5, 4.4], "rev-vdW-DF2": [3.8, 3.8, 3.8], "optB88-vdW": [3.2, 3.3, 3.4], "spread": [1.5, 1.2, 1.0]}}}, "co_reactant_on_what_the_precursor_leaves_at_250_C": {"SiO₂": {"the_fragment": "It's the product of O–H* + Ru(acac)₂(CO)₂ → O–Ru(acac)(CO)₂* + Hacac. The fragment is taken as given. By r²SCAN+rVV10 at 250 °C and 10 Pa it forms at 10^-2.2 s⁻¹ for each site. That first reaction has doubts of its own. An atom that is called the face's may be the fragment's.", "cell": "1.45 nm², 119 atoms before the gas, 1×1 k-points and 540 eV", "doubts": ["Some of these results are doubtful; see the notes after them."], "whole_molecule": {"held_by": "2 bonds between its H and the face's Ru", "shortest_distances_Å": {"its H to the face's Ru": 1.74}, "its_most_stretched_bond": "H–H, by 13%", "bader_charge_of_the_bound_molecule_e": 0.06, "binding_energy_eV": {"r²SCAN+rVV10": -0.4, "rev-vdW-DF2": -0.38, "optB88-vdW": -0.48, "HSE06-D3(BJ)": -0.61, "ωB97M-V": -0.5, "spread": "0.23 eV (58%)"}, "vibrations": "calculated"}, "fastest_reaction_by_r²SCAN+rVV10_at_250_C": {"equation": "Ru(acac)(CO)₂* + H₂ → RuH(CO)₂* + Hacac", "doubts": ["Its top is the highest structure on the lowest way through all that DFT's search calculated, and may be no true saddle.", "Some of these results are doubtful; see the notes after them."], "sort": "transfer of its hydrogen to the fragment's acac", "lengths_at_its_top_Å": {"H–H, parting": 1.12, "H–O, forming": 1.25, "Ru–H, forming": 1.67}, "barrier_eV": {"r²SCAN+rVV10": 0.87, "rev-vdW-DF2": 0.82, "optB88-vdW": 0.88, "HSE06-D3(BJ)": 0.85, "ωB97M-V": 0.98, "spread": "0.16 eV (18%)"}, "top_eV": {"r²SCAN+rVV10": 0.47, "rev-vdW-DF2": 0.44, "optB88-vdW": 0.4, "HSE06-D3(BJ)": 0.23, "ωB97M-V": 0.48, "spread": "0.25 eV (53%)"}, "reaction_energy_with_the_by_product_in_the_gas_eV": {"r²SCAN+rVV10": 0.74, "rev-vdW-DF2": 0.67, "optB88-vdW": 0.89, "HSE06-D3(BJ)": 0.42, "ωB97M-V": 0.73, "spread": "0.47 eV (64%)"}, "desorption_barrier_of_the_by_product_eV": {"r²SCAN+rVV10": 1.38, "rev-vdW-DF2": 1.3, "optB88-vdW": 1.55, "HSE06-D3(BJ)": 1.33, "ωB97M-V": 1.43, "spread": "0.25 eV (18%)"}, "vibrations": "calculated", "log10_prefactor_per_second_at_250_C": 12.9, "notes_on_the_results": {"doubts": ["An approximate top stands in for its transition state, so its rate is rough."]}}, "log10_rate_of_the_fastest_reaction_per_site_per_second": {"r²SCAN+rVV10": [-2.6, -1.4, -0.6], "rev-vdW-DF2": [-2.2, -1.1, -0.4], "optB88-vdW": [-2.2, -0.8, 0.0], "HSE06-D3(BJ)": [0.3, 0.9, 1.3], "ωB97M-V": [-2.6, -1.5, -0.7], "spread": [2.9, 2.4, 2.0]}, "notes_on_the_results": {"doubts": ["The face has rearranged under the bound molecule, in that 1 of its Ru–O bonds parted. The binding includes that, and no barrier to it was searched for.", "D3's coefficients for Ru switch near these structures, by a step of about 0.09 eV for each such atom, so HSE06-D3(BJ)'s values are less sure."]}}}, "comparison": {"about": "These are calculated steps on ideal slabs, and no forecast of whether or where a film grows, even where the methods agree. A rule that we built on such steps called 22 of 50 published cases of selective deposition rightly (44%), where always saying “no selectivity” gets 25. What follows comes from the same states as the rates above. The precursor's uptake is how often an empty site gains it for at least a second. Where the bound molecule stays that long, every collision is assumed to count, less any that a calculated saddle before that state turns back. Otherwise it's the collisions times the chance of its likeliest reaction that leaves its central atom there. It has a range where a product can fall back or carry that atom off, or where the whole molecule, if it ignored its neighbours, would fill most sites but leaves within a second, as the further step that uses that state up takes a second or no time. Where r²SCAN+rVV10 has a by-product leave within that second, its calculated exit is the further step, and gives no range.", "log10_of_the_precursor's_uptake_on_TiSi₂(001)_over_that_on_SiO₂": {"r²SCAN+rVV10": [5.9, 6.3, 6.6], "rev-vdW-DF2": [6.8, 7.0, 7.2], "optB88-vdW": ["0.0 to 3.0", 3.4, 4.1], "spread": [6.8, 3.6, 3.1]}, "at_250_C": "By r²SCAN+rVV10, on TiSi₂(001) the precursor binds by 4.5 eV and stays, and is assumed to be taken up at every collision, which is an upper limit, as any barrier on its way in is left out. On TiSi₂(001) its bound state already has a bond far longer than in the gas, and so is partly reacted. On TiSi₂(001) the face has to rearrange to reach its bound state. On SiO₂ the precursor is taken up by reacting (O–H* + Ru(acac)₂(CO)₂ → O–Ru(acac)(CO)₂* + Hacac), at very roughly 10^-2 s⁻¹. On SiO₂ the top is approximate, so the rate is rough. On SiO₂ part of that reaction's way has no calculated top, so the rate may be too high. Its calculated uptake is at least tenfold faster on TiSi₂(001) by all 3 methods. It's over 1 s⁻¹ on both by optB88-vdW."}, "run_times": {"about": "Measured hours of all the calculations that this pair draws on, most of which other records share. A card is a GPU.", "programs": ["dft", "dft", "PET-MAD-S 1.6.0", "dft-python", "simple-dftd3 1.7"], "r²SCAN+rVV10": {"core_hours": 1160.43, "card_hours": 0.21}, "rev-vdW-DF2": {"core_hours": 57.88}, "optB88-vdW": {"core_hours": 67.23}, "HSE06-D3(BJ)": {"core_hours": 41.48}, "ωB97M-V": {"core_hours": 306.6, "card_hours": 0.01}, "searches, and other runs": {"core_hours": 301.96, "card_hours": 0.14}}}